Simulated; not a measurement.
{"formula": "ZrPtAg", "space_group": "I4mm", "property": "optical response and colour of a metal", "method": {"name": "r²SCAN", "program": "dft", "known_error": "In our tests on 21 metals, its reflectance near 633 nm missed the measured one by 4 percentage points in the median, but by 19 to 28 in copper, TiN and AuAl₂, and in an earlier test by 38 in VN."}, "notes": ["The spectrum is that of independent particles, without local fields or spin–orbit coupling. The free electrons' damping isn't calculated, but taken as 0.1 eV. The transitions between bands are smeared by 0.1 eV, and their lifetimes, which would smooth peaks and dips, are left out.", "A reflectance is a flat surface's at normal incidence, and the colour is that of its mirror reflection in daylight. They and ε are means over polarisations. The film is free-standing and has that mean ε, and the sunlight is AM1.5G. The sphere is far smaller than the wavelength, and a value for a range is a mean over photon energy. The dip is the lowest clear local minimum from 390 to 750 nm, and its place is only rough.", "r²SCAN puts the filled d bands of Ag too high, so any transitions from them begin too low, in a true metal by some tenths of an eV.", "The lowest plasmon is taken as the first energy at which ε₁ rises through zero with an ε₂ under 2, or under 5 if that zero is sharp. The strongest peak of energy loss can lie far higher. Over 8 eV ε₁ often grazes zero, so the plasmon can be many eV wide, and another zero could have counted. Its energy hasn't been tested against measurement."], "structure": {"cell": {"a": 3.519, "c": 8.764}, "sites": [["Zr", "2a", 0, 0, 0], ["Pt", "2a", 0, 0, 0.3525], ["Ag", "2a", 0, 0, 0.679]], "relaxed_in": "r²SCAN", "starting_structure": "a calculated one from the Alexandria database"}, "values": {"unscreened_plasma_energy_of_free_electrons_eV": 4.29, "least_unscreened_plasma_energy_over_polarisations_eV": 4.12, "polarisation_of_plasmon_and_onset": "none, as they are those of the mean ε", "lowest_plasmon_eV": 11.49, "interband_onset_eV": 0.74, "reflectance_percent": {"450 nm": 37, "550 nm": 48, "633 nm": 48, "650 nm": 48}, "permittivity_at_633_nm": {"ε1": 9.7, "ε2": 20}, "dip_in_reflectance": {"wavelength_nm": 410, "reflectance_percent": 35}, "interband_ε2": {"0.5 eV": 0.03, "0.75 eV": 1.1, "1 eV": 8.4, "1.25 eV": 15, "1.5 eV": 21, "2 eV": 20, "3 eV": 8.9, "5 eV": 15}, "colour_CIELAB": {"L*": 74, "a*": -2, "b*": 11, "C*": 11}, "sunlight_absorbed_by_an_opaque_piece_percent": 53, "daylight_through_a_10_nm_film_percent": 26, "width_of_hyperbolic_range_eV": 0.0, "absorption_of_a_small_sphere_in_water_um2_per_um3": {"400 to 700 nm": 13, "700 to 1350 nm": 4.3}, "mean_interband_ε2_from_800_to_2500_nm": 9.3}, "ground_state": {"method": "r²SCAN", "program": "dft", "energy_above_hull_meV_per_atom": 109, "magnetic_order": "none"}, "notes_on_the_results": {"notes": ["The free electrons' plasma energy is 4.29 eV (4.4 across c and 4.1 along c). The mean ε₁ first rises through zero at 0.80 eV, but with an ε₂ of 5.4 that is too damped to count as a plasmon. The lowest zero that is sharp, or has little loss, is the plasmon at 11.49 eV.", "Up to 8 eV, the mean ε₂ of the transitions between bands has 5 peaks, of which the lowest in energy and the most prominent are 21 at 1.5 eV, 20 at 2.0 eV, 17 at 3.5 eV and 18 at 4.7 eV. It first reaches 1 at 0.74 eV. A clear window, in which it stays under 1 just above the plasmon, is looked for only where the plasmon lies under 5 eV.", "At 633 nm, depending on the polarisation, it reflects 46% across c and 53% along c, a contrast of 7 points.", "Between 0.5 and 5 eV, a small sphere of it in water absorbs with its most prominent peak at 0.77 eV, where its cross-section for each volume is 14 μm² per μm³ and ε is −3.9 + 5.3i for the polarisation that absorbs most. By 5 eV that cross-section has risen further, to 35. The sphere's plasmon needs ε₁ near −3.5 and a small ε₂.", "From 4.59 eV to 5.03 eV, ε₁ is negative for one polarisation and positive for another. But to count as hyperbolic it has to be larger in size than ε₂ in both, and no such range is 0.05 eV wide. Within that stretch it comes nearest at 4.77 eV, where ε is −3.6 + 17i across c and 4.1 + 19i along c."]}, "run_times": {"this_property": ["r²SCAN single point with independent-particle optics (3 atoms, 1,125 k-points, 52 bands, k·p interpolation between the k-points): 28 s on 4 vCPUs (AMD EPYC)."]}}